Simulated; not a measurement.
{"formula": "Ge2ON2", "space_group": "Imm2", "property": "electronic permittivity and Born charges", "method": {"name": "HSE06 perturbation theory, with the ions held, on the structure from r²SCAN", "program": "dft", "known_error": "In our tests of HSE06 on 19 crystals without moments, the electronic permittivity was typically 2% from the measured one, and at worst 35% too low."}, "notes": ["The indices and the reflectance, at normal incidence, hold well below the gap and above the vibrations, and the polarisability is by Clausius and Mossotti's relation. A single permittivity is a mean over directions, and the single index and the reflectance follow from the mean electronic permittivity. The principal indices are listed lowest first, and the birefringence is their spread.", "Tensors have x along a and y in the plane of a and b, and a Born tensor is that of the atom at its site's listed position, with a row for each direction of the field.", "The structure's stability wasn't tested in HSE06.", "The remaining notes are on the crystal's structure and ground state.", "The gap in r²SCAN is typically 20 to 30% too narrow, by our tests."], "caution": "The crystal's structure or ground state is in some doubt; see the notes after the results.", "structure": {"cell": {"a": 3.067, "b": 9.223, "c": 4.873}, "sites": [["Ge", "4d", 0, 0.1756, 0], ["O", "2a", 0, 0, 0.1405], ["N", "4d", 0, 0.2948, 0.3039]], "relaxed_in": "r²SCAN", "starting_structure": "a calculated one from the Alexandria database"}, "values": {"electronic_permittivity": 3.69, "refractive_index": 1.92, "principal_refractive_indices": [1.853, 1.915, 1.992], "birefringence": 0.139, "reflectance_below_the_gap": 0.099, "electronic_polarisability_Å3_per_formula_unit": 7.78, "electronic_permittivity_tensor": [[3.97, 0, 0], [0, 3.43, 0], [0, 0, 3.67]], "born_charges_e": [{"site": "Ge", "mean": 3.33, "tensor": [[3.5, 0, 0], [0, 3.33, -0.23], [0, 0.66, 3.16]]}, {"site": "O", "mean": -1.99, "tensor": [[-1.33, 0, 0], [0, -3.43, 0], [0, 0, -1.21]]}, {"site": "N", "mean": -2.33, "tensor": [[-2.84, 0, 0], [0, -1.61, -0.64], [0, -0.57, -2.55]]}]}, "measured": ["Measured on Ge2N2O (phase not stated): refractive index 1.8 (film, GeO2 layer nitrided by long ammonia anneal)."], "ground_state": {"method": "r²SCAN", "program": "dft", "energy_above_hull_meV_per_atom": 31, "magnetic_order": "none"}, "notes_on_the_results": {"notes": ["The remaining notes are on the crystal's structure and ground state.", "Another structure of this formula, a measured one (COD 1001224) in space group Cmc2_1, lies 26 meV per atom below the crystal."]}, "run_times": {"this_property": ["HSE06 single point (5 atoms, 45 k-points): 5 s on 16 vCPUs (Intel Xeon).", "HSE06 DFPT permittivity and Born charges with their ground state (5 atoms, 45 k-points, further k-points of its own for the field's response): 51 s on 16 vCPUs (Intel Xeon).", "Together these used 15 vCPU-minutes."]}}